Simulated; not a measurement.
{"formula": "Sc4PtAg2In", "space_group": "R-3m", "property": "relaxed structure and formation energy", "method": {"name": "r²SCAN", "program": "dft", "known_error": "On alloys and other crystals with few anions or none in our tests, it missed measured formation enthalpies by 0.05 eV per atom and volumes by 1.5% on average. Its competing phases and elements may have used one too. Put on one zero, their energies agreed within 0.13 meV per atom in nine of ten, but about one magnetic run in fifty ended in another state."}, "notes": ["A learned potential took the relaxation's first steps, and DFT finished it. No distortion of lower symmetry was looked for, except any that an order of spins or orbitals brings, so the crystal may be unstable against one.", "The values with spin–orbit coupling rest on a further run, with no atom moved. All the others leave it out.", "The hull is built from a list of measured and predicted phases of these elements, in the same method. Most of those were relaxed by a learned potential and then loosely by DFT, which in a few left the potential's cell as it was.", "In our tests the cohesive energies of 22 transition metals missed by 0.4 eV per atom on average, and a compound carries its elements' errors in proportion.", "The states at the Fermi level are averaged over about 0.1 eV.", "A label such as Sc1 counts that element's sites, in the structure's order.", "The formation energy is relative to hcp Sc (ferromagnetic in r²SCAN, unlike the real metal; the moments lower that metal by about 40 meV per Sc atom), fcc Pt, fcc Ag and tetragonal In.", "Our list of phases has no other structure of this formula, so none was compared."], "values": {"formation_energy_eV_per_atom": -0.636, "energy_above_hull_meV_per_atom": 8, "cohesive_energy_eV_per_atom": 4.38, "band_gap_eV": 0.0, "states_at_fermi_level_per_eV_per_atom": 0.73, "unenhanced_sommerfeld_coefficient_mJ_per_K2_per_mol_of_atoms": 1.72, "density_g_per_cm3": 7.36, "volume_Å3_per_atom": 19.9, "magnetic_order": "none", "formation_energy_with_spin_orbit_eV_per_atom": -0.637, "band_gap_with_spin_orbit_eV": 0.0, "states_at_fermi_level_with_spin_orbit_per_eV_per_atom": 0.69, "dimensions_of_bonding": 3, "is_polar": false, "nearest_neighbours_Å": {"Sc–Pt": 2.72, "Sc–Ag": 2.85, "Sc–In": 3.04}, "neighbours": {"Sc1": "1 Pt at 2.72 Å, 4 Ag (3 at 2.85 and 1 at 2.97 Å), 3 In at 3.04 Å and 6 Sc (3 at 3.38 and 3 at 3.69 Å)", "Sc2": "3 Pt at 2.91 Å, 4 Ag (1 at 2.98 and 3 at 3.10 Å), 1 In at 3.11 Å and 6 Sc (3 at 3.24 and 3 at 3.38 Å)", "Pt": "8 Sc (2 at 2.72 and 6 at 2.91 Å) [cube]", "Ag": "8 Sc at 2.85 to 3.10 Å and 3 In at 3.30 Å", "In": "8 Sc (6 at 3.04 and 2 at 3.11 Å) and 6 Ag at 3.30 Å"}, "shortest_distances_of_other_pairs_Å": {"Pt–Ag": 3.53}, "lowest_mixture_of_other_formulas": [{"formula": "ScAg2", "space_group": "I4/mmm", "share_of_atoms": 0.375, "formation_energy_eV_per_atom": -0.292, "structure_is_from": "the Materials Project"}, {"formula": "Sc2Pt", "space_group": "Pnma", "share_of_atoms": 0.225, "formation_energy_eV_per_atom": -1.047, "structure_is_from": "the Materials Project"}, {"formula": "Sc11Pt4In9", "space_group": "Cmmm", "share_of_atoms": 0.2, "formation_energy_eV_per_atom": -0.869, "structure_is_from": "Alexandria"}, {"formula": "Sc8PtIn3", "space_group": "P6_3mc", "share_of_atoms": 0.2, "formation_energy_eV_per_atom": -0.623, "structure_is_by_analogy": true}], "energy_above_that_mixture_meV_per_atom": 8}, "structure": {"cell": {"a": 4.838, "c": 23.56}, "sites": [["Sc", "6c", 0, 0, 0.1155], ["Sc", "6c", 0, 0, 0.3681], ["Pt", "3a", 0, 0, 0], ["Ag", "6c", 0, 0, 0.2416], ["In", "3b", 0, 0, 0.5]], "relaxed_in": "r²SCAN", "before_relaxation": {"source": "a calculated one from the Alexandria database", "space_group": "R-3m", "cell": {"a": 4.857, "c": 23.691}, "sites": [["Sc", "6c", 0, 0, 0.1158], ["Sc", "6c", 0, 0, 0.3683], ["Pt", "3a", 0, 0, 0], ["Ag", "6c", 0, 0, 0.2416], ["In", "3b", 0, 0, 0.5]]}}, "notes_on_the_results": {"notes": ["No lower state came from starting with parallel or opposed spins."]}, "run_times": {"relaxation_and_ground_state": ["The learned potential PET-MAD, first guess at the structure, which DFT may not use (8 atoms): 11 s on 4 vCPUs (Intel Xeon).", "r²SCAN single point, 9 runs (8 atoms): from 7 s (242 k-points, light settings) to 20 s (242 k-points, spin-polarised, light settings) on 4 vCPUs (AMD EPYC), summing to 2.1 min.", "r²SCAN single point, 2 runs (16 atoms, 121 k-points, spin-polarised, light settings): 8 to 9 s each on 16 vCPUs.", "r²SCAN relaxation (8 atoms, 256 k-points, 5 steps): 24 s on 4 vCPUs (AMD EPYC).", "r²SCAN single point with band energies (8 atoms, 256 k-points, bands at 154 k-points): 9 s on 16 vCPUs (AMD EPYC).", "r²SCAN single point with density of states (8 atoms, 108 k-points, 864-point k-mesh for the density of states): 11 s on 4 vCPUs (AMD EPYC).", "r²SCAN+SOC single point with density of states (8 atoms, 108 k-points, 864-point k-mesh for the density of states): 16 s on 16 vCPUs (AMD EPYC).", "Together these used 23 vCPU-minutes."]}}